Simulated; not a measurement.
{"formula": "MnMoO4", "space_group": "Cmcm", "property": "band gap", "method": {"name": "HSE06, without phonons or spin–orbit coupling", "program": "dft", "known_error": "In our tests on 44 magnetic insulators of 3d metals, HSE06 missed the measured gap, mostly an edge of absorption, by 0.7 eV on average, and was usually too wide."}, "notes": ["Whether the gap is direct is judged in the zone of the magnetic cell, which is twice as large as the crystal's primitive cell and folds its bands.", "Excitations within a partly filled d shell can absorb light far below this gap.", "The remaining notes are on the crystal's structure and ground state.", "r²SCAN+U can choose the wrong magnetic order, or give one to a crystal that really has none."], "structure": {"cell": {"a": 5.853, "b": 8.766, "c": 6.599}, "sites": [["Mn", "4a", 0, 0, 0], ["Mo", "4c", 0, 0.3559, 0.25], ["O", "8f", 0, 0.2392, 0.0362], ["O", "8g", 0.2466, 0.9733, 0.25]], "relaxed_in": "r²SCAN+U (U = 1.7 eV on Mn and 2.7 eV on Mo)", "starting_structure": "a calculated one from the Open Quantum Materials Database"}, "values": {"band_gap_eV": 3.82, "gap_type": "direct", "least_direct_gap_eV": 3.82, "sizes_of_the_largest_moments_within_atomic_spheres_μB": {"Mn": 4.2}}, "ground_state": {"method": "r²SCAN+U", "program": "dft", "energy_above_hull_meV_per_atom": 20, "band_gap_eV": 2.9, "magnetic_order": "antiferromagnetic"}, "notes_on_the_results": {"notes": ["The remaining notes are on the crystal's structure and ground state.", "The crystal lies 20 meV per atom above another structure of this formula, one from the Materials Project in space group P2/c."]}, "run_times": {"this_property": ["HSE06 single point with band energies (24 atoms, 24 k-points, bands at 7 k-points, spin-polarised): 44 s on 16 vCPUs (AMD EPYC)."]}}